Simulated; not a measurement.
{"formula": "CaGa2Sb2O7", "space_group": "R32", "property": "band gap", "method": {"name": "HSE06, without phonons or spin–orbit coupling, but for the values that name the coupling", "program": "dft", "known_error": "In our tests on crystals other than halides to which it gave 4 to 6 eV, HSE06 missed 14 measured band gaps by 0.4 eV on average, nearly always too narrow, and 28 edges of absorption by as much, either way."}, "notes": ["HSE06's band edges were sought on its k-mesh, at points where the ground state's bands lie at or near their edges, and where its own levels pointed to a narrower gap. So a place that symmetry doesn't fix is usually taken from those bands, and is only rough.", "The change that spin–orbit coupling makes to the gap is from HSE06 made self-consistent with it.", "Coordinates of k are in the reciprocal axes of the conventional cell."], "values": {"band_gap_eV": 4.26, "gap_type": "indirect", "valence_top_at": "Γ", "conduction_bottom_at": "near k = (0.33, 0.33, 0)", "least_direct_gap_eV": 4.52, "least_direct_gap_at": "near k = (0.32, 0.37, 0.18)", "band_gap_with_spin_orbit_eV": 4.25, "least_direct_gap_with_spin_orbit_eV": 4.51}, "structure": {"cell": {"a": 5.334, "c": 23.166}, "sites": [["Ca", "3a", 0, 0, 0], ["Ga", "6c", 0, 0, 0.4221], ["Sb", "6c", 0, 0, 0.2237], ["O", "3b", 0, 0, 0.5], ["O", "18f", 0.0115, 0.6446, 0.9361]], "relaxed_in": "r²SCAN", "starting_structure": "a calculated one, made by putting other elements into a structure from the Materials Project or the Crystallography Open Database and relaxing it with the learned potential PET-OMat"}, "ground_state": {"method": "r²SCAN", "program": "dft", "energy_above_hull_meV_per_atom": 56, "band_gap_eV": 3.56, "band_gap_with_spin_orbit_eV": 3.55, "magnetic_order": "none"}, "run_times": {"this_property": ["HSE06 single point with band energies, 2 runs (12 atoms): 20 s (25 k-points, bands at 2 k-points) and 29 s (36 k-points, bands at 3 k-points) on 16 vCPUs.", "HSE06+SOC single point with band energies (12 atoms, 25 k-points, bands at 2 k-points): 2.1 min on 16 vCPUs (AMD EPYC).", "Together these used 46 vCPU-minutes."]}}